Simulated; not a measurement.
{"formula": "CoSb2O6", "space_group": "P4_2/mnm", "property": "sound speeds, the Debye temperature, and rough estimates of the thermal conductivity", "method": {"name": "Christoffel's equation for sound, starting from the crystal as relaxed in r²SCAN+D4", "program": "dft", "run_in": "r²SCAN+D4", "by_quantity": ["Debye temperature, longitudinal speed of sound, transverse speed of sound: r²SCAN+D4, from the elastic constants"], "in_general": "The elastic constants, from strained cells in the ground state's own method, give the speeds and the Debye temperature. Cahill's model gives the conductivity of a glass, and Slack's formula a rough one for the crystal, with no scattering calculated and the anharmonicity guessed from Poisson's ratio. In our test on 51 measured crystals, with r²SCAN's elastic constants, Slack's was typically off by a factor of 2.6, either way. The ground state's own program gives the stresses. Our own scripts fit the elastic constants to them, and apply the published formulas."}, "values": {"longitudinal_sound_speed_of_a_polycrystal_in_km/s": 7.15, "shear_sound_speed_of_a_polycrystal_in_km/s": 3.87, "Debye_mean_of_the_sound_speeds_in_km/s": 4.23, "highest_sound_speed_in_any_direction_in_km/s": 8.04, "lowest_sound_speed_in_any_direction_in_km/s": 2.6, "acoustic_impedance_of_a_polycrystal_in_MRayl": 47.0, "Debye_temperature_from_the_elastic_constants_in_K": 563, "least_lattice_thermal_conductivity_at_300_K_by_Cahill's_model_in_W/(m_K)": 1.31, "lattice_thermal_conductivity_at_300_K_by_Slack's_formula_in_W/(m_K)": 9.0}, "structure": {"cell": {"a": 4.649, "c": 9.314}, "sites": [["Co", "2a", 0, 0, 0], ["Sb", "4e", 0, 0, 0.3324], ["O", "4f", 0.3088, 0.3088, 0], ["O", "8j", 0.3019, 0.3019, 0.3276]], "relaxed_in": "r²SCAN+D4", "starting_structure": "a measured one from the Crystallography Open Database"}, "notes_on_the_results": {"notes": ["Sound, from the elastic constants by the DFT code's r²SCAN+D4: in a polycrystal 7.15 km/s lengthwise and 3.87 in shear, from a bulk modulus of 205 GPa, a shear modulus of 98.5 GPa and a density of 6.57 g/cm³. Its acoustic impedance is 47.0 MRayl.", "The three waves' speeds in km/s are 6.30, 5.44 and 3.82 along a; 8.04, 3.82 and 3.82 along c. Over all directions they range from 2.60 to 8.04.", "Debye temperature: 563 K, from a mean speed of 4.23 km/s, which is over the single crystal's directions and weights the slowest waves most.", "Cahill's model gives 1.31 W/(m K) at 300 K for the conductivity that its lattice would have as a glass, which is roughly the least that it could have.", "Slack's formula gives 9 W/(m K) at 300 K, for 18 atoms in the primitive cell and a Grüneisen parameter of 1.73, which is only guessed from Poisson's ratio, 0.29. No scattering of phonons was calculated.", "A scan of these strained cells with the program dftd4 found no sharp step in D4."]}, "run_times": {"this_calculation": ["r²SCAN+D4 relaxation in a fixed cell for the elastic constants, 7 runs (36 atoms, 432 k-points, spin-polarised): from 5.1 min (4 steps) to 54 min (6 steps) on 16 vCPUs, summing to 3.0 h.", "dftd4, D4 dispersion coefficients under strain (36 atoms): 2 s on 4 vCPUs (AMD EPYC).", "Together these used 49 vCPU-hours."]}}